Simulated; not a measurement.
{"formula": "Ca3La2Sb3O14", "space_group": "C2/m", "property": "relaxed structure and formation energy", "method": {"name": "r²SCAN", "program": "dft", "known_error": "On oxides and halides in our tests, it missed measured formation enthalpies by 0.07 eV per atom and volumes by 1% on average. Its competing phases and elements may have used any of our builds. Put on one zero, their energies agreed within 0.13 meV per atom in nine of ten, but about one magnetic run in fifty ended in another state."}, "notes": ["A learned potential took the relaxation's first steps, and DFT finished it. No distortion of lower symmetry was looked for, except any that an order of spins or orbitals brings, so the crystal may be unstable against one.", "The values with spin–orbit coupling rest on a further run, with no atom moved and the spins started along c. All the others leave it out.", "The hull is built from a list of measured and predicted phases of these elements, in the same method. Most of those were relaxed by a learned potential and then loosely by DFT, which in a few left the potential's cell as it was.", "The states at the Fermi level are averaged over about 0.1 eV.", "A label such as Ca1 counts that element's sites, in the structure's order.", "The formation energy is relative to fcc Ca, double hcp La, rhombohedral Sb and O₂ molecules.", "Our list of phases has no other structure of this formula, so none was compared.", "The relaxed crystal is itself among the listed phases, one from the Materials Project.", "Without a U, r²SCAN can turn an insulating oxide or halide with moments into a metal.", "r²SCAN can give a metal moments that are too large, or that the real one lacks, and can choose the wrong order."], "caution": "Some of these results are doubtful; see the notes after them.", "structure": {"cell": {"a": 12.985, "b": 7.565, "c": 7.495, "beta": 125.04}, "sites": [["Ca", "2a", 0, 0, 0], ["Ca", "2b", 0, 0.5, 0], ["Ca", "2c", 0, 0, 0.5], ["La", "4f", 0.25, 0.25, 0.5], ["Sb", "2d", 0, 0.5, 0.5], ["Sb", "4e", 0.25, 0.25, 0], ["O", "4i", 0.1225, 0, 0.3785], ["O", "4i", 0.1917, 0, 0.906], ["O", "4i", 0.4078, 0, 0.634], ["O", "8j", 0.1151, 0.3006, 0.6838], ["O", "8j", 0.1355, 0.2628, 0.0874]], "relaxed_in": "r²SCAN", "before_relaxation": {"source": "a calculated one from the Materials Project", "space_group": "C2/m", "cell": {"a": 13.098, "b": 7.638, "c": 7.548, "beta": 124.88}, "sites": [["Ca", "2a", 0, 0, 0], ["Ca", "2b", 0, 0.5, 0], ["Ca", "2c", 0, 0, 0.5], ["La", "4f", 0.25, 0.25, 0.5], ["Sb", "2d", 0, 0.5, 0.5], ["Sb", "4e", 0.25, 0.25, 0], ["O", "4i", 0.1239, 0, 0.3793], ["O", "4i", 0.1869, 0, 0.9136], ["O", "4i", 0.406, 0, 0.6316], ["O", "8j", 0.1137, 0.2976, 0.6826], ["O", "8j", 0.1382, 0.2692, 0.094]]}}, "values": {"formation_energy_eV_per_atom": -2.598, "energy_above_hull_meV_per_atom": 47, "cohesive_energy_eV_per_atom": 5.39, "band_gap_eV": 0.0, "states_at_fermi_level_per_eV_per_atom": 0.29, "unenhanced_sommerfeld_coefficient_mJ_per_K2_per_mol_of_atoms": 0.69, "density_g_per_cm3": 5.44, "volume_Å3_per_atom": 13.7, "magnetic_order": "ferromagnetic", "kind_of_order_is_decided_in_this_method": false, "net_moment_μB_per_formula_unit": 1.0, "formation_energy_with_spin_orbit_eV_per_atom": -2.593, "band_gap_with_spin_orbit_eV": 0.0, "states_at_fermi_level_with_spin_orbit_per_eV_per_atom": 0.29, "dimensions_of_bonding": 3, "is_polar": false, "nearest_neighbours_Å": {"Sb–O": 1.94, "Ca–O": 2.24, "La–O": 2.33}, "neighbours": {"Ca1": "8 O (2 at 2.32, 4 at 2.48 and 2 at 2.95 Å)", "Ca2": "6 O (2 at 2.28 and 4 at 2.33 Å) [CaO₆ octahedron, angles 79 to 101°]", "Ca3": "8 O (2 at 2.24, 2 at 2.60 and 4 at 2.63 Å, the nearest two 180° apart) [distorted CaO₈ hexagonal bipyramid]", "La": "8 O at 2.33 to 2.81 Å", "Sb1 and Sb2": "6 O at 1.94 to 2.02 Å [SbO₆ octahedron, angles 82 to 98°]", "O1": "2 Ca at 2.24 and 2.32 Å and 2 La at 2.33 Å", "O2": "2 Sb at 2.01 Å (141° apart) and 2 Ca at 2.60 and 2.95 Å", "O3": "1 Sb at 1.96 Å, 1 Ca at 2.28 Å and 2 La at 2.53 Å", "O4": "2 Sb at 2.01 and 2.02 Å (139° apart), 1 Ca at 2.63 Å and 1 La at 2.81 Å", "O5": "1 Sb at 1.94 Å, 2 Ca at 2.33 and 2.48 Å and 1 La at 2.55 Å"}, "shortest_distances_of_other_pairs_Å": {"Ca–Ca": 3.75, "Ca–Sb": 3.75, "La–Sb": 3.75, "Ca–La": 3.76, "Sb–Sb": 3.77, "La–La": 3.78}, "lowest_mixture_of_other_formulas": [{"formula": "Ca2La3Sb3O14", "space_group": "R-3m", "share_of_atoms": 0.5, "formation_energy_eV_per_atom": -2.784, "structure_is_by_analogy": true}, {"formula": "Ca2Sb2O7", "space_group": "Imma", "share_of_atoms": 0.25, "formation_energy_eV_per_atom": -2.36, "structure_is_from": "the Materials Project"}, {"formula": "Ca2LaSbO6", "space_group": "Pc", "share_of_atoms": 0.227, "formation_energy_eV_per_atom": -2.918, "structure_is_from": "the Materials Project"}, {"formula": "O2", "space_group": "C2/m", "share_of_atoms": 0.023, "formation_energy_eV_per_atom": -0.028, "structure_is_from": "the Materials Project"}], "energy_above_that_mixture_meV_per_atom": 47}, "notes_on_the_results": {"notes": ["Through its 8 O, Ca1 shares edges with 4 Ca, 4 La and 4 Sb. Through its 6 O, Ca2 shares edges with 2 Ca and 4 La, and corners with 6 Sb. Through its 8 O, Ca3 shares edges with 2 Ca, 4 La and 6 Sb. Through its 8 O, La shares edges with 6 Ca, 2 La and 4 Sb. Through its 6 O, Sb1 shares edges with 2 Ca and 4 La, and corners with 2 Ca and 4 Sb (Sb–O–Sb 139°). Through its 6 O, Sb2 shares edges with 4 Ca and 2 La, and corners with 2 Ca and 4 Sb (Sb–O–Sb 139 to 141°).", "The magnetic order is undecided, since the lowest states are too close to rank with confidence.", "Its Fermi level lies about 0.3 eV below a gap of about 3.1 eV, with 1 hole between them for every 22 atoms. A functional without exact exchange, or a high symmetry, can spread out a carrier that the real crystal traps."]}, "run_times": {"relaxation_and_ground_state": ["The learned potential PET-MAD, first guess at the structure, which DFT may not use (22 atoms): 10 s on 4 vCPUs (Intel Xeon).", "r²SCAN single point, 2 runs (22 atoms): 9 s (4×4×4 k-mesh, light settings) and 20 s (3×3×3 k-mesh, spin-polarised) on 4 vCPUs (AMD EPYC).", "r²SCAN single point, 18 runs (spin-polarised): from 11 s (22 atoms, 4×4×4 k-mesh, light settings) to 3.0 min (88 atoms, 96 k-points) on 16 vCPUs, summing to 14 min.", "r²SCAN relaxation (22 atoms, 5×5×5 k-mesh, spin-polarised, 5 steps): 51 s on 16 vCPUs (AMD EPYC).", "r²SCAN single point with band energies, 2 runs (22 atoms, 384 k-points, spin-polarised): 44 s (bands at 35 k-points) and 2.2 min (bands at 226 k-points) on 16 vCPUs.", "r²SCAN single point with density of states (22 atoms, 4×4×4 k-mesh, 8×8×8 k-mesh for the density of states, spin-polarised): 50 s on 16 vCPUs (AMD EPYC).", "r²SCAN+SOC single point with density of states (22 atoms, 4×4×4 k-mesh, 8×8×8 k-mesh for the density of states): 5.4 min on 16 vCPUs (AMD EPYC).", "Together these used 6.3 vCPU-hours."]}}